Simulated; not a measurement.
{"formula": "Ca2MnAsO6", "space_group": "P2_1/m", "property": "relaxed structure and formation energy", "method": {"name": "r²SCAN+U (U = 1.7 eV on Mn)", "program": "dft", "known_error": "On oxides and halides with a U in our tests, it missed measured formation enthalpies by 0.03 eV per atom and volumes by 1% on average. Its competing phases and elements may have used any of our builds. Put on one zero, their energies agreed within 0.13 meV per atom in nine of ten, but about one magnetic run in fifty ended in another state."}, "notes": ["A learned potential took the relaxation's first steps, and DFT finished it. No distortion of lower symmetry was looked for, except any that an order of spins or orbitals brings, so the crystal may be unstable against one.", "The hull is built from a list of measured and predicted phases of these elements, in the same method. Most of those were relaxed by a learned potential and then loosely by DFT, which in a few left the potential's cell as it was.", "The energies of the metals with a U, and of O₂, F₂ and Cl₂, each have a shift that is fitted to measured formation enthalpies.", "A label such as Ca1 counts that element's sites, in the structure's order.", "The formation energy is relative to fcc Ca, Mn's fitted energy, black As (not its usual form) and O₂'s fitted energy.", "Our list of phases has no other structure of this formula, so none was compared.", "Its gap is called direct or indirect in the zone of the magnetic cell, which is twice as large as the crystal's primitive cell and folds its bands.", "In our tests on oxides, the gap in r²SCAN with a U missed measured ones by 0.5 eV on average, and was about as often too wide as too narrow.", "r²SCAN+U can choose the wrong magnetic order, or give one to a crystal that really has none."], "caution": "Some of these results are doubtful; see the notes after them.", "values": {"formation_energy_eV_per_atom": -2.451, "energy_above_hull_meV_per_atom": 95, "band_gap_eV": 1.57, "gap_is_direct": true, "least_direct_gap_eV": 1.57, "density_g_per_cm3": 4.71, "volume_Å3_per_atom": 10.8, "magnetic_order": "antiferromagnetic", "kind_of_order_is_decided_in_this_method": true, "net_moment_μB_per_formula_unit": 0.0, "dimensions_of_bonding": 3, "is_polar": false, "nearest_neighbours_Å": {"As–O": 1.79, "Mn–O": 1.89, "Ca–O": 2.32}, "neighbours": {"Ca1": "12 O (8 at 2.32 to 2.68 and 4 at 3.07 to 3.20 Å)", "Ca2": "8 O at 2.34 to 2.63 Å [2 more O at 3.08 to 3.11 Å]", "Mn": "6 O (2 at 1.89, 2 at 1.97 and 2 at 2.23 Å) [MnO₆ octahedron, uneven bonds]", "As": "6 O (2 at 1.79, 2 at 1.85 and 2 at 1.91 Å) [AsO₆ octahedron]", "O1": "2 As at 1.91 Å (150° apart) and 2 Ca at 2.32 and 2.39 Å", "O2": "2 Mn at 1.89 Å (157° apart) and 4 Ca (2 at 2.37 to 2.42 and 2 at 3.07 to 3.08 Å)", "O3": "1 As at 1.85 Å, 1 Mn at 1.97 Å (As–O–Mn 154°) and 3 Ca (1 at 2.35, 1 at 2.63 and 1 at 2.68 Å)", "O4": "1 As at 1.79 Å, 1 Mn at 2.23 Å and 3 Ca (1 at 2.34, 1 at 2.51 and 1 at 2.56 Å)"}, "shortest_distances_of_other_pairs_Å": {"Ca–Mn": 3.1, "Ca–As": 3.1, "Ca–Ca": 3.66, "Mn–Mn": 3.7}, "lowest_mixture_of_other_formulas": [{"formula": "Ca3(AsO4)2", "space_group": "R3", "share_of_atoms": 0.65, "formation_energy_eV_per_atom": -2.587, "structure_is_from": "the Materials Project"}, {"formula": "CaMn2O4", "space_group": "Pbcm", "share_of_atoms": 0.35, "formation_energy_eV_per_atom": -2.469}], "energy_above_that_mixture_meV_per_atom": 95}, "structure": {"cell": {"a": 5.401, "b": 7.392, "c": 5.418, "beta": 93.32}, "sites": [["Ca", "2e", 0.0154, 0.25, 0.5419], ["Ca", "2e", 0.503, 0.25, 0.0399], ["Mn", "2a", 0, 0, 0], ["As", "2d", 0.5, 0, 0.5], ["O", "2e", 0.5876, 0.25, 0.4774], ["O", "2e", 0.9335, 0.25, 0.9768], ["O", "4f", 0.2192, 0.0421, 0.2968], ["O", "4f", 0.3196, 0.0395, 0.7619]], "relaxed_in": "r²SCAN+U (U = 1.7 eV on Mn)", "before_relaxation": {"source": "a calculated one from the Open Quantum Materials Database", "space_group": "P2_1/m", "cell": {"a": 5.393, "b": 7.433, "c": 5.435, "beta": 92.93}, "sites": [["Ca", "2e", 0.0164, 0.25, 0.5468], ["Ca", "2e", 0.5015, 0.25, 0.0424], ["Mn", "2a", 0, 0, 0], ["As", "2d", 0.5, 0, 0.5], ["O", "2e", 0.5925, 0.25, 0.474], ["O", "2e", 0.9249, 0.25, 0.9733], ["O", "4f", 0.2154, 0.0447, 0.2995], ["O", "4f", 0.3191, 0.042, 0.7671]]}}, "notes_on_the_results": {"notes": ["Through its 12 O, Ca1 shares faces with 4 Ca, 4 Mn and 4 As, an edge with 1 Ca, and corners with 11 Ca. Through its 8 O, Ca2 shares faces with 2 Ca and 2 As, edges with 3 Ca and 4 Mn, and corners with 7 Ca and 2 As. Through its 6 O, Mn shares faces with 4 Ca, edges with 4 Ca, and corners with 2 Mn (Mn–O–Mn 157°) and 4 As. Through its 6 O, As shares faces with 6 Ca, and corners with 2 Ca, 4 Mn and 2 As (As–O–As 150°).", "Occupations of the d shells' natural orbitals, out of 1 for each spin, with U = 1.7 eV on Mn: Mn, majority 1.00, 0.99 × 2, 0.97, 0.43 and minority 0.25, 0.13, 0.11, 0.10, 0.07.", "The electrons with a U may settle in several states, and this is the lowest that a search found in this cell."]}, "run_times": {"relaxation_and_ground_state": ["The learned potential PET-OMat, first guess at the structure, which DFT may not use (20 atoms): 8 s on 4 vCPUs (Intel Xeon).", "r²SCAN+U single point, 2 runs (20 atoms, 36 k-points, spin-polarised): 19 to 20 s each on 4 vCPUs (AMD EPYC).", "r²SCAN+U single point, 21 runs (spin-polarised): from 8 s (40 atoms, 16 k-points, light settings) to 46 s (40 atoms, 96 k-points) on 16 vCPUs (AMD EPYC), summing to 7.0 min.", "r²SCAN+U search for the lowest filling of the orbitals, 2 runs (spin-polarised, light settings): 28 s (40 atoms, 8 k-points) and 29 s (20 atoms, 12 k-points) on 4 vCPUs (AMD EPYC).", "r²SCAN+U relaxation, 2 runs (spin-polarised): 23 s (40 atoms, 3×3×3 k-mesh, 7 steps) and 30 s (20 atoms, 96 k-points, 6 steps) on 16 vCPUs (AMD EPYC).", "r²SCAN+U single point with band energies, 2 runs (40 atoms, 96 k-points, spin-polarised): 29 s (bands at 5 k-points) and 56 s (bands at 46 k-points) on 16 vCPUs (AMD EPYC).", "Together these used 2.6 vCPU-hours."]}}